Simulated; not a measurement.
{"formula": "C11H11ClO3", "space_group": "P2_1", "property": "effective masses", "method": {"name": "r²SCAN+rVV10 without spin–orbit coupling or phonons, as the bare bands' conductivity masses, averaged over each edge's carriers at 300 K", "program": "The DFT code and BoltzTraP2 26.3.1"}, "notes": ["A carrier's mass is the harmonic mean over directions.", "The distance to the next band is the least at one k-point, among the states within 0.1 eV of the edge.", "A density-of-states mass gives the effective density of states at 300 K, and can lie under the conductivity mass where a band isn't parabolic.", "Coordinates of k are in the reciprocal axes of the conventional cell.", "The remaining notes are on the crystal's structure and ground state.", "In a crystal of molecules, the gap in r²SCAN+rVV10 was typically 35 to 45% narrower than by G₀W₀ in our tests."], "structure": {"cell": {"a": 7.207, "b": 5.566, "c": 12.796, "beta": 92.04}, "sites": [["C", "2a", 0.0538, -0.0034, 0.2915], ["C", "2a", 0.1591, 0.1998, 0.2995], ["C", "2a", 0.1506, 0.0706, 0.1328], ["C", "2a", 0.1625, 1, 0.0262], ["C", "2a", 0.2214, 0.2486, 0.1978], ["C", "2a", 0.2431, 0.12, 0.9468], ["C", "2a", 0.2505, 0.9924, 0.8491], ["C", "2a", 0.2552, 0.9056, 0.5908], ["C", "2a", 0.269, 0.6953, 0.5195], ["C", "2a", 0.3234, 0.3655, 0.9624], ["C", "2a", 0.3423, 0.0358, 0.7617], ["H", "2a", 0.0227, 0.3907, 0.6541], ["H", "2a", 0.1008, 0.8257, 0.0095], ["H", "2a", 0.1892, 0.3002, 0.3702], ["H", "2a", 0.1288, 0.646, 0.4923], ["H", "2a", 0.1732, 0.8249, 0.845], ["H", "2a", 0.3102, 0.3941, 0.176], ["H", "2a", 0.2447, 0.4645, 0.0195], ["H", "2a", 0.3214, 0.4679, 0.8901], ["H", "2a", 0.3366, 0.543, 0.558], ["H", "2a", 0.3446, 0.7497, 0.4509], ["H", "2a", 0.4679, 0.3574, 0.9917], ["O", "2a", 0.0471, 0.9161, 0.1917], ["O", "2a", 0.178, 0.0932, 0.5711], ["O", "2a", 0.3439, 0.8607, 0.6852], ["Cl", "2a", 0.4872, 0.2744, 0.7376]], "relaxed_in": "r²SCAN+rVV10", "starting_structure": "a measured one from the Crystallography Open Database"}, "values": {"electron_mass_mₑ": 8.5, "electron_masses_by_direction_mₑ": {"along a": 5.1, "along b": 8.2, "along c": 27}, "electron_density_of_states_mass_mₑ": 5.7, "effective_density_of_conduction_states_at_300_K_per_cm3": 3.4e+20, "conduction_bottom_at": "zone-boundary point k = (0.5, 0, 0)", "distance_to_the_next_conduction_band_eV": 0.14, "hole_mass_mₑ": 19, "hole_masses_by_direction_mₑ": {"at 28° from a": 14, "along [101]": 18, "along b": 31}, "hole_density_of_states_mass_mₑ": 9.7, "effective_density_of_valence_states_at_300_K_per_cm3": 7.6e+20, "valence_top_at": "Γ", "distance_to_the_next_valence_band_eV": 0.0}, "ground_state": {"method": "r²SCAN+rVV10", "program": "dft", "energy_above_hull_meV_per_atom": 273, "magnetic_order": "none"}, "notes_on_the_results": {"notes": ["The remaining notes are on the crystal's structure and ground state.", "Its volume ends 6% smaller than in the measured structure from which it began. The calculation leaves out thermal and zero-point expansion."], "on_the_method": {"known_error": "We have no test on crystals of molecules or on bands as narrow as its electrons' and holes', whose masses depend strongly on the functional, and whose real carriers often hop as small polarons."}}, "run_times": {"this_property": ["r²SCAN+rVV10 single point with band energies, 4 runs (52 atoms, 24 k-points): from 22 s (bands at 39 k-points) to 77 s (bands at 320 k-points) on 16 vCPUs (AMD EPYC), summing to 3.7 min.", "BoltzTraP2, band interpolation and Boltzmann transport (52 atoms, 4 bands, 176 irreducible k-points): 2 s on 4 vCPUs (Intel Xeon).", "Together these used 59 vCPU-minutes."]}}